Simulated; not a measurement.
{"formula": "KAgPb2", "space_group": "Cmcm", "property": "electric field gradients and quadrupole couplings", "method": {"name": "r²SCAN", "program": "dft", "known_error": "In our tests on 74 crystals, 83 quadrupole couplings of various elements lay typically 10% from the measured ones, and within 25% four times in five, though small ones can be far off."}, "notes": ["The gradients are for atoms at rest. Vzz is the tensor's principal value of largest size. A coupling is the size of eQVzz/h, for the isotope's tabulated quadrupole moment Q (Stone, IAEA, INDC(NDS)-0833, 2021).", "Spin–orbit coupling is left out, which can move the gradients at and beside Pb. In our tests it moved some heavy elements' by next to nothing, and Bi's in Bi₂Se₃ by over half.", "We haven't compared a gradient at Pb with measurement, so the known error doesn't cover it."], "caution": "Some of these results are doubtful; see the notes after them.", "values": {"sites": {"K": {"Vzz_1e21_V_per_m2": -0.96, "asymmetry": 0.46, "Vzz_axis": "along b (towards a neighbouring Ag)", "isotope": "39K", "quadrupole_coupling_size_MHz": 1.39, "highest_NQR_line_MHz": 0.721}, "Ag": {"Vzz_1e21_V_per_m2": 7.45, "asymmetry": 0.43}, "Pb": {"Vzz_1e21_V_per_m2": 15.4, "asymmetry": 0.34}}}, "structure": {"cell": {"a": 4.815, "b": 12.443, "c": 8.11}, "sites": [["K", "4c", 0, 0.0615, 0.25], ["Ag", "4c", 0, 0.7888, 0.25], ["Pb", "8f", 0, 0.3497, 0.0535]], "relaxed_in": "r²SCAN", "starting_structure": "a calculated one from the Alexandria database"}, "ground_state": {"method": "r²SCAN", "program": "dft", "energy_above_hull_meV_per_atom": 32, "magnetic_order": "none"}, "notes_on_the_results": {"notes": ["At Ag and Pb, a coarser mesh of k-points may change the gradient by up to a quarter, or by 0.04 × 10²¹ V/m² where it is small."]}, "run_times": {"this_property": ["r²SCAN single point with electric field gradients, 2 runs (8 atoms): 16 s (750 k-points) and 32 s (1,600 k-points) on 16 vCPUs (Intel Xeon)."]}}